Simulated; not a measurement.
{"formula": "Ba2Rh3AuSn4", "space_group": "P-4m2", "property": "relaxed structure and formation energy", "method": {"name": "r²SCAN", "program": "dft", "known_error": "On alloys and other crystals with few anions or none in our tests, it missed measured formation enthalpies by 0.05 eV per atom and volumes by 1.5% on average. Its competing phases and elements may have used any of our builds. Put on one zero, their energies agreed within 0.13 meV per atom in nine of ten, but about one magnetic run in fifty ended in another state."}, "notes": ["A learned potential took the relaxation's first steps, and DFT finished it. No distortion of lower symmetry was looked for, except any that an order of spins or orbitals brings, so the crystal may be unstable against one.", "The values with spin–orbit coupling rest on a further run, with no atom moved. All the others leave it out.", "The hull is built from a list of measured and predicted phases of these elements, in the same method. Most of those were relaxed by a learned potential and then loosely by DFT, which in a few left the potential's cell as it was.", "In our tests the cohesive energies of 22 transition metals missed by 0.4 eV per atom on average, and a compound carries its elements' errors in proportion.", "The states at the Fermi level are averaged over about 0.1 eV.", "A label such as Rh1 counts that element's sites, in the structure's order.", "The formation energy is relative to bcc Ba, fcc Rh, fcc Au and grey Sn.", "Our list of phases has no other structure of this formula, so none was compared.", "r²SCAN puts grey tin, the reference for Sn, about 0.1 eV per atom too far below white tin, the metal (against the real difference in Mehl et al., arXiv:2010.07168). So a metal's formation energy can be about 0.1 eV too high for each Sn atom, as our fit to measured intermetallics also finds, with a wide scatter. That changes its energy above the hull only where elemental Sn is a competing phase."], "values": {"formation_energy_eV_per_atom": -0.61, "energy_above_hull_meV_per_atom": 62, "cohesive_energy_eV_per_atom": 4.3, "band_gap_eV": 0.0, "states_at_fermi_level_per_eV_per_atom": 0.62, "unenhanced_sommerfeld_coefficient_mJ_per_K2_per_mol_of_atoms": 1.47, "density_g_per_cm3": 8.66, "volume_Å3_per_atom": 24.07, "magnetic_order": "none", "formation_energy_with_spin_orbit_eV_per_atom": -0.61, "band_gap_with_spin_orbit_eV": 0.0, "states_at_fermi_level_with_spin_orbit_per_eV_per_atom": 0.63, "dimensions_of_bonding": 3, "is_polar": false, "nearest_neighbours_Å": {"Rh–Sn": 2.67, "Au–Sn": 2.74, "Ba–Rh": 3.53}, "neighbours": {"Ba": "6 Rh (2 at 3.53 and 4 at 3.65 Å), 2 Au at 3.53 Å and 8 Sn (4 at 3.59 and 4 at 3.60 Å) [1 more Sn at 3.96 Å]", "Rh1": "4 Sn at 2.74 Å, 4 Au at 3.37 Å and 4 Ba at 3.53 Å", "Rh2": "5 Sn (1 at 2.67 and 4 at 2.71 Å) and 4 Ba at 3.65 Å", "Au": "4 Sn at 2.74 Å, 4 Rh at 3.37 Å and 4 Ba at 3.53 Å", "Sn1 and Sn2": "4 Rh at 2.71 Å, 4 Sn at 3.37 Å and 4 Ba at 3.60 Å", "Sn3": "3 Rh (1 at 2.67 and 2 at 2.74 Å), 2 Au at 2.74 Å and 4 Ba at 3.59 Å [1 more Ba at 3.96 Å]"}, "lowest_mixture_of_other_formulas": [{"formula": "BaRh2Sn2", "space_group": "I4/mmm", "share_of_atoms": 0.5, "formation_energy_eV_per_atom": -0.663, "structure_is_by_analogy": true}, {"formula": "BaAuSn", "space_group": "Imm2", "share_of_atoms": 0.3, "formation_energy_eV_per_atom": -0.807, "structure_is_from": "OQMD"}, {"formula": "RhSn", "space_group": "Pnma", "share_of_atoms": 0.2, "formation_energy_eV_per_atom": -0.488, "structure_is_by_analogy": true}], "energy_above_that_mixture_meV_per_atom": 62}, "structure": {"cell": {"a": 4.759, "c": 10.625}, "sites": [["Ba", "2g", 0, 0.5, 0.2452], ["Rh", "1a", 0, 0, 0], ["Rh", "2g", 0, 0.5, 0.6212], ["Au", "1b", 0.5, 0.5, 0], ["Sn", "1c", 0.5, 0.5, 0.5], ["Sn", "1d", 0, 0, 0.5], ["Sn", "2g", 0, 0.5, 0.8728]], "relaxed_in": "r²SCAN", "before_relaxation": {"source": "a calculated one from the Alexandria database", "space_group": "P-4m2", "cell": {"a": 4.805, "c": 10.665}, "sites": [["Ba", "2g", 0, 0.5, 0.2455], ["Rh", "1a", 0, 0, 0], ["Rh", "2g", 0, 0.5, 0.6204], ["Au", "1b", 0.5, 0.5, 0], ["Sn", "1c", 0.5, 0.5, 0.5], ["Sn", "1d", 0, 0, 0.5], ["Sn", "2g", 0, 0.5, 0.8726]]}}, "notes_on_the_results": {"notes": ["The RhSn in the mixture lies 27 meV per atom below a measured form, which is in space group P2_13 (COD 1538742).", "No lower state came from starting with parallel or opposed spins."]}, "run_times": {"relaxation_and_ground_state": ["The learned potential PET-MAD, first guess at the structure, which DFT may not use (10 atoms): 10 s on 4 vCPUs (AMD EPYC).", "r²SCAN single point, 8 runs: from 14 s (10 atoms, 128 k-points, light settings) to 69 s (20 atoms, 64 k-points, spin-polarised, light settings) on 4 vCPUs, summing to 4.4 min.", "r²SCAN single point (20 atoms, 64 k-points, spin-polarised, light settings): 26 s on 16 vCPUs (AMD EPYC).", "r²SCAN relaxation, 2 runs (10 atoms, 6 steps): 15 s (192 k-points) and 25 s (384 k-points) on 16 vCPUs (AMD EPYC).", "r²SCAN single point with band energies (10 atoms, 192 k-points, bands at 121 k-points): 20 s on 16 vCPUs (AMD EPYC).", "r²SCAN single point with density of states (10 atoms, 72 k-points, 576-point k-mesh for the density of states): 31 s on 4 vCPUs (AMD EPYC).", "r²SCAN+SOC single point with density of states (10 atoms, 72 k-points, 576-point k-mesh for the density of states): 30 s on 16 vCPUs (AMD EPYC).", "Together these used 51 vCPU-minutes."]}}